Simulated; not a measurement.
{"formula": "Y3ScIr4", "space_group": "P4/mmm", "property": "Bader charges", "method": {"name": "r²SCAN, with Bader's analysis of the density", "program": "our DFT code", "known_error": "In our tests on over 100 crystals, our DFT code's and VASP's mean charges of an element differed by 0.01 e in the median, and by about 0.3 e at most, in perchlorates, where our DFT code's match a calculation with all the electrons."}, "notes": ["A Bader charge is not an oxidation state: in a salt it's usually smaller, and in an alloy it also counts how the atoms share the space.", "Our own script averages the atoms' charges, and gives any maximum of the density on a bond between two like atoms of a non-metal or metalloid to those atoms.", "Electrons between the atoms, as in an electride, count as an atom's unless the density has a maximum there.", "The values leave out spin–orbit coupling."], "structure": {"cell": {"a": 3.311, "c": 13.895}, "sites": [["Y", "1a", 0, 0, 0], ["Y", "2g", 0, 0, 0.2565], ["Sc", "1b", 0, 0, 0.5], ["Ir", "2h", 0.5, 0.5, 0.1289], ["Ir", "2h", 0.5, 0.5, 0.3884]], "relaxed_in": "r²SCAN", "starting_structure": "a calculated one from the Alexandria database"}, "values": {"mean_charges_e": {"Y": 1.68, "Sc": 1.65, "Ir": -1.67}, "mean_basin_volumes_Å3": {"Y": 13.5, "Sc": 9.8, "Ir": 25.5}}, "ground_state": {"method": "r²SCAN", "program": "our DFT code", "energy_above_hull_meV_per_atom": 20, "magnetic_order": "none"}, "run_times": {"this_property": ["Our DFT code, r²SCAN single point with Bader charges (8 atoms, 576 k-points): 20 s on 4 vCPUs (AMD EPYC)."]}}